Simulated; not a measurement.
{"formula": "VGeSb", "space_group": "P4/nmm", "property": "Bader charges", "method": {"name": "r²SCAN, with Bader's analysis of the density", "program": "our DFT code", "known_error": "In our tests on over 100 crystals, our DFT code's and VASP's mean charges of an element differed by 0.01 e in the median, and by about 0.3 e at most, in perchlorates, where our DFT code's match a calculation with all the electrons."}, "notes": ["A Bader charge is not an oxidation state: in a salt it's usually smaller, and in an alloy it also counts how the atoms share the space.", "Our own script averages the atoms' charges, and gives any maximum of the density on a bond between two like atoms of a non-metal or metalloid to those atoms.", "Electrons between the atoms, as in an electride, count as an atom's unless the density has a maximum there.", "The values leave out spin–orbit coupling."], "values": {"mean_charges_e": {"V": 0.91, "Ge": -0.43, "Sb": -0.49}, "mean_basin_volumes_Å3": {"V": 11.1, "Ge": 17.0, "Sb": 23.8}}, "structure": {"origin_choice": 2, "cell": {"a": 3.633, "c": 7.859}, "sites": [["V", "2c", 0.25, 0.25, 0.2437], ["Ge", "2a", 0.75, 0.25, 0], ["Sb", "2c", 0.25, 0.25, 0.6182]], "relaxed_in": "r²SCAN", "starting_structure": "a calculated one from the Alexandria database"}, "ground_state": {"method": "r²SCAN", "program": "our DFT code", "energy_above_hull_meV_per_atom": 60, "magnetic_order": "none"}, "run_times": {"this_property": ["Our DFT code, r²SCAN single point with Bader charges (6 atoms, 800 k-points): 19 s on 4 vCPUs (AMD EPYC)."]}}